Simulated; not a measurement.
{"formula": "Ce3Al", "space_group": "P6_3/mmc", "property": "sound speeds, the Debye temperature, and rough estimates of the thermal conductivity", "method": {"name": "Christoffel's equation for sound, starting from the crystal as relaxed in revPBE", "program": "dft", "in_general": "The elastic constants, from strained cells in the ground state's own method, give the speeds and the Debye temperature. Cahill's model gives the conductivity of a glass, and Slack's formula a rough one for the crystal, with no scattering calculated and the anharmonicity guessed from Poisson's ratio. In our test on 51 measured crystals, with r²SCAN's elastic constants, Slack's was typically off by a factor of 2.6, either way. The ground state's own program gives the stresses. Our own scripts fit the elastic constants to them, and apply the published formulas."}, "structure": {"cell": {"a": 6.773, "c": 5.371}, "sites": [["Ce", "6h", 0.8147, 0.6294, 0.25], ["Al", "2c", "1/3", "2/3", 0.25]], "relaxed_in": "revPBE", "starting_structure": "a measured one from the Crystallography Open Database"}, "values": {"longitudinal_sound_speed_of_a_polycrystal_in_km/s": null, "shear_sound_speed_of_a_polycrystal_in_km/s": null, "Debye_mean_of_the_sound_speeds_in_km/s": null, "highest_sound_speed_in_any_direction_in_km/s": null, "lowest_sound_speed_in_any_direction_in_km/s": null, "acoustic_impedance_of_a_polycrystal_in_MRayl": null, "Debye_temperature_from_the_elastic_constants_in_K": null, "least_lattice_thermal_conductivity_at_300_K_by_Cahill's_model_in_W/(m_K)": null, "lattice_thermal_conductivity_at_300_K_by_Slack's_formula_in_W/(m_K)": null}, "notes_on_the_results": {"notes": ["Sound, from the elastic constants by the DFT code's revPBE: not settled. A strained cell lies 1.0 meV per atom lower than it would if its stress were linear in the strain, so the stresses give no reliable elastic constants. That can happen where a strain lets an open shell's orbitals or spins settle into another state, or where the crystal is near an instability."]}, "run_times": {"this_calculation": ["revPBE relaxation in a fixed cell for the elastic constants, 7 runs (8 atoms, 1,300 k-points, spin-polarised): from 46 s (3 steps) to 36 min (13 steps) on 16 vCPUs, summing to 60 min.", "revPBE single point for the elastic constants (8 atoms, 1,300 k-points, spin-polarised): 24 s on 16 vCPUs (AMD EPYC).", "Together these used 16 vCPU-hours."]}}